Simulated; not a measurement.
{"formula": "CsLi3Cl4", "space_group": "Cmcm", "property": "refractive index and optical absorption", "method": {"name": "r²SCAN by independent particles, moved to HSE06's gap, without excitons, local fields, phonons or spin–orbit coupling", "program": "dft", "known_error": "In our tests on 54 crystals with direct gaps over 1.2 eV, it missed the refractive index measured below the gap by 3% on average, while Abbe numbers were about a quarter too high, and absorption near the edge was often only half the measured."}, "notes": ["The onsets rest on HSE06's gap, which is too narrow in such halides, and leave out excitons, which lower a real edge and so take back part of that error. In our tests on five, that gap lay from 1.5 eV under the measured edge of absorption to 0.3 above it.", "The remaining notes are on the crystal's structure and ground state.", "The gap of a halide in r²SCAN is typically 25 to 35% too narrow, by our tests."], "structure": {"cell": {"a": 4.514, "b": 31.326, "c": 5.226}, "sites": [["Cs", "4c", 0, 0.1535, 0.25], ["Li", "4c", 0, 0.033, 0.25], ["Li", "4c", 0, 0.2738, 0.25], ["Li", "4c", 0, 0.4269, 0.25], ["Cl", "4c", 0, 0.3494, 0.25], ["Cl", "4c", 0, 0.5641, 0.25], ["Cl", "4c", 0, 0.7432, 0.25], ["Cl", "4c", 0, 0.9572, 0.25]], "relaxed_in": "r²SCAN", "starting_structure": "a calculated one from the Materials Project"}, "values": {"refractive_index_at_long_wavelengths": 1.65, "electronic_permittivity": 2.71, "refractive_index_at_589_nm": 1.66, "refractive_index_at_589_nm_by_polarisation": {"along a": 1.67, "along b": 1.66, "along c": 1.67}, "birefringence_at_long_wavelengths": 0.014, "birefringence_at_589_nm": 0.015, "abbe_number": 51, "onset_of_direct_absorption_at_1_per_μm_eV": 6.92, "onset_above_band_gap_eV": 0.15, "onset_of_direct_absorption_at_10_per_μm_eV": 7.49, "direct_absorption_at_589_nm_per_μm": 0, "efficiency_of_an_ideal_solar_cell_0.5_μm_thick_by_direct_absorption_percent": 0.0}, "ground_state": {"method": "r²SCAN", "program": "dft", "energy_above_hull_meV_per_atom": 18, "magnetic_order": "none"}, "notes_on_the_results": {"notes": ["Every transition is moved up by 0.59 eV, which makes the least direct gap 6.77 eV, as in HSE06. That is also its band gap.", "The transition across r²SCAN's least direct gap, at Γ, is allowed: its Kane energy 2|p|²/m is 1.97 eV, as a mean over polarisations (0.00 along a, 0.00 along b and 5.9 along c).", "Some polarisation reaches 1 per μm at 6.79 eV, and at 7.24 eV all of them do, a spread of 0.45 eV. By axis, it is first reached at 7.16 eV along a, 7.24 eV along b and 6.79 eV along c.", "Up to 14 eV, the mean ε₂, smoothed by 0.1 eV, has peaks of 3.9 at 9.2 eV and 4.1 at 10.9 eV."]}, "run_times": {"this_property": ["HSE06 single point with band energies (16 atoms, 20 k-points, bands at 3 k-points): 8 s on 16 vCPUs (AMD EPYC).", "r²SCAN single point with independent-particle optics (16 atoms, 60 k-points, 30-point k-mesh for the optics, 121 bands, k·p interpolation between the k-points): 33 s on 4 vCPUs (AMD EPYC).", "r²SCAN single point with independent-particle optics (16 atoms, 60 k-points, 1 k-point for the optics, 44 empty bands): 11 s on 4 vCPUs (AMD EPYC).", "Together these used 5.1 vCPU-minutes."]}}